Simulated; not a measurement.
{"formula": "SmBi2O4I", "space_group": "P4/mmm", "property": "Seebeck coefficient against doping and temperature", "of": {"carriers": "holes"}, "method": {"name": "Boltzmann equation at a constant relaxation time, on HSE06's bands without spin–orbit coupling, as our own script fitted them to its levels and r²SCAN's", "program": "Our DFT code and BoltzTraP2 26.3.1", "known_error": "In our only tests with gaps over 1 eV in r²SCAN, on three oxides and TiCoSb, whose gaps reach 2.2 eV, it fell short of all 14 measured coefficients, typically by a third. Those tests were with spin–orbit coupling."}, "notes": ["BoltzTraP2 interpolated the bands from 257 k-points that symmetry leaves distinct, and misses further points near the edges by about 1 meV.", "Each mass is that of one parabolic band with as many holes and the same conductivity or Seebeck coefficient.", "While one sign of carrier conducts, the coefficient depends on how the relaxation time changes with energy, and not on its length. The second set of values has scattering in proportion to the density of states, which in doped crystals missed measurements by more, nearly always falling short, and sometimes had the wrong sign.", "Doping only moves the Fermi level in the static crystal's bands, which is crude at 10²¹ per cm³. Phonon drag and polarons are left out, and whether the crystal can be so doped or so heated isn't calculated.", "The remaining notes are on the crystal's structure and ground state.", "Sm is calculated as trivalent, with its 4f electrons held in the core, so their moment and levels are left out. Its PAW file is pslibrary's, regenerated with an added f projector that was set by agreement with VASP.", "Sm's empty 4f level may really lie below the conduction band, and narrow the gap.", "The gap in r²SCAN is typically 20 to 30% too narrow, by our tests.", "With spin–orbit coupling a gap in r²SCAN is usually too narrow, so it needn't be nearer the real one than the gap without.", "The ground state's values with spin–orbit coupling are our DFT code's without it, plus the changes that VASP finds in r²SCAN, since our DFT code can't add it with our PAW files that hold 4f electrons in the core."], "caution": "Some of these results are doubtful; see the notes after them.", "structure": {"cell": {"a": 3.951, "c": 9.713}, "sites": [["Sm", "1a", 0, 0, 0], ["Bi", "2h", 0.5, 0.5, 0.2569], ["O", "4i", 0, 0.5, 0.1466], ["I", "1b", 0, 0, 0.5]], "relaxed_in": "r²SCAN", "starting_structure": "a measured one from the Crystallography Open Database"}, "values": {"net_doping_per_cm3": [1e+18, 1e+19, 1e+20, 1e+21], "seebeck_coefficient_microvolt_per_K": {"300 K": [604, 406, 209, 54], "600 K": [677, 478, 282, 110], "900 K": [730, 532, 335, 156]}, "seebeck_coefficient_with_scattering_by_density_of_states_microvolt_per_K": {"300 K": [583, 385, 188, 24], "600 K": [642, 444, 246, 66], "900 K": [686, 487, 290, 107]}, "seebeck_coefficient_by_axis_microvolt_per_K": {"a": {"300 K": [604, 406, 209, 52], "600 K": [674, 476, 279, 105], "900 K": [724, 526, 329, 148]}, "c": {"300 K": [752, 563, 432, 235], "600 K": [950, 751, 547, 292], "900 K": [926, 728, 526, 295]}}, "conductivity_over_relaxation_time_1e18_per_ohm_m_s": {"300 K": [0.038, 0.38, 3.7, 28], "600 K": [0.032, 0.32, 3.1, 26], "900 K": [0.028, 0.28, 2.7, 24]}, "conductivity_over_relaxation_time_by_axis_1e18_per_ohm_m_s": {"a": {"300 K": [0.057, 0.57, 5.6, 41], "600 K": [0.048, 0.48, 4.7, 38], "900 K": [0.041, 0.41, 4.0, 34]}, "c": {"300 K": [0.00012, 0.0012, 0.012, 0.88], "600 K": [0.00086, 0.0086, 0.095, 2.2], "900 K": [0.0023, 0.023, 0.24, 3.7]}}, "fermi_level_below_the_valence_band_top_eV": {"300 K": [-0.13, -0.07, 0.0, 0.13], "600 K": [-0.3, -0.18, -0.06, 0.12], "900 K": [-0.5, -0.32, -0.13, 0.09]}, "conductivity_mass_in_electron_masses": {"300 K": [0.74, 0.74, 0.76, 1.0], "600 K": [0.88, 0.88, 0.9, 1.1], "900 K": [1.0, 1.0, 1.0, 1.2]}, "seebeck_mass_in_electron_masses": {"300 K": [2.4, 2.4, 2.2, 1.8], "600 K": [2.1, 2.1, 2.0, 2.0], "900 K": [2.1, 2.1, 2.1, 2.1]}, "highest_power_factor_over_relaxation_time_1e10_W_per_m_K2_s": {"300 K": 17, "600 K": 34, "900 K": 58}, "doping_at_that_power_factor_per_cm3": {"300 K": 2e+20, "600 K": 4e+20, "900 K": 1e+21}, "seebeck_coefficient_at_that_power_factor_microvolt_per_K": {"300 K": 174, "600 K": 162, "900 K": 156}}, "ground_state": {"method": "r²SCAN", "program": "our DFT code", "energy_above_hull_meV_per_atom": 0, "magnetic_order_without_4f_moments": "none"}, "notes_on_the_results": {"notes": ["The bands are r²SCAN's, corrected by a fit to HSE06's own levels at 58 k-points. Near the edges the fit misses a point that is left out of it by about 2 meV, on average.", "The bands have a gap of 2.09 eV, against a gap of 1.69 eV in r²SCAN. The 4f electrons of Sm are held in the core. That leaves out their moments, which would scatter the carriers, and their levels, which may lie in the gap and trap them.", "Within 0.3 eV of their top, the valence bands have maxima at X (2 valleys) and at R (2 valleys, 0.28 eV lower). Valleys with a barrier of under 15 meV between them count as one.", "These bands leave out spin–orbit coupling, which our DFT code can't give with the PAW files that we made to hold 4f in the core. It would change the coefficient wherever it splits or moves a band's edge. In VASP's r²SCAN, the bands have a gap of 1.33 eV with it, and a gap of 1.67 eV without.", "The values without an axis are for grains of all orientations side by side. It can conduct under 5% as well along c as it does at best, so the coefficient there is of little use.", "The highest power factor is sought among the dopings of 10¹⁷ to 10²¹ per cm³ that give the coefficient the carriers' own sign, and leave the Fermi level within 0.5 eV of the gap. At 900 K it is still rising at one of those limits.", "The remaining notes are on the crystal's structure and ground state.", "The ground state's band edges weren't searched for again with spin–orbit coupling, so its gap with that may be too wide."]}, "run_times": {"this_property": ["Our DFT code, r²SCAN single point with band energies, 7 runs (8 atoms, 64 k-points): from 4 s (bands at 12 k-points) to 12 s (bands at 127 k-points) on 4 vCPUs (Intel Xeon), summing to 47 s.", "Gaussian-process model of a hybrid's correction to the bands, 3 runs: 1 s each on 4 vCPUs (AMD EPYC), summing to 3 s.", "Our DFT code, HSE06 single point with band energies, 2 runs (8 atoms, 36 k-points, light settings): 68 s (bands at 28 k-points) and 74 s (bands at 20 k-points) on 16 vCPUs (Intel Xeon).", "BoltzTraP2, band interpolation and Boltzmann transport (8 atoms, 4 bands, 257 irreducible k-points): 10 s on 4 vCPUs (AMD EPYC).", "BoltzTraP2, band interpolation and search for valleys (8 atoms, 4 bands, 257 irreducible k-points): 8 s on 4 vCPUs (AMD EPYC).", "Together these used 42 vCPU-minutes."]}}